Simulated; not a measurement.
{"formula": "Cs2RbCo(CN)6", "space_group": "P2_1/c", "property": "surface energy and band edges", "of": {"face": "(1 0 -1)", "termination": "N (out of CN2), with CN (out of CN2) at 0.99 Å and N at 1.46 Å beneath it as cut"}, "method": {"name": "r²SCAN on a slab, with HSE06 for the band edges that are marked so", "program": "dft", "known_error": "In our tests on ten faces, ionisation energies were on average 0.4 eV off in HSE06 and 0.8 in r²SCAN, and up to 1.1 and 1.7 too low (MgO), and seven faces' affinities 0.3 and 0.4 eV off on average, and up to 0.9 and 1.2; the surface energy is untested."}, "notes": ["The band edges are the crystal's own, and leave out the face's states in the gap.", "The cut isn't flat, but goes round some atoms.", "The cut breaks 8.7 Cs–N (3.23 to 3.85 Å) and 4.3 Rb–N (2.96 to 3.01 Å) bonds per nm², for the two new faces together.", "The slab is bare and stoichiometric. A learned potential (PET-OMat) chose its cut and starting positions, from which r²SCAN relaxed it, with its middle held. A reconstruction may have been missed.", "The remaining notes are on the crystal's structure and ground state.", "The gap in r²SCAN is typically 20 to 30% too narrow, by our tests.", "r²SCAN puts the magnetic metals Cr, Fe and Co too low in energy beside many of their compounds, so this crystal's energy above the hull may be too high."], "caution": "Some of these results are doubtful; see the notes after them.", "values": {"surface_energy_J_per_m2": 0.22, "ionisation_energy_eV": 7.59, "electron_affinity_eV": 2.69, "ionisation_energy_hse06_eV": 8.73, "electron_affinity_hse06_eV": 1.8, "gap_at_face_eV": 4.43, "filled_surface_states_above_valence_top_eV": 0.47, "tensile_surface_stress_averaged_over_directions_N_per_m": -0.2, "outer_atoms_move_out_from_slab_middle_A": {"N": -0.26}}, "structure": {"cell": {"a": 7.75, "b": 8.274, "c": 13.471, "beta": 124.13}, "sites": [["Cs", "4e", 0.2209, 0.0738, 0.7466], ["Rb", "2a", 0, 0, 0], ["Co", "2d", 0.5, 0, 0.5], ["C", "4e", 0.2681, 0.1208, 0.4657], ["C", "4e", 0.3377, 0.6888, 0.9532], ["C", "4e", 0.4233, 0.0296, 0.3424], ["N", "4e", 0.121, 0.1935, 0.442], ["N", "4e", 0.2343, 0.6957, 0.4234], ["N", "4e", 0.377, 0.0516, 0.245]], "relaxed_in": "r²SCAN", "starting_structure": "a calculated one from the Open Quantum Materials Database", "slab": {"atoms": 96, "thickness_A": 23.2, "surface_cell": {"a": 8.27, "b": 11.15, "gamma": 90.0}}}, "ground_state": {"method": "r²SCAN", "program": "dft", "energy_above_hull_meV_per_atom": 26, "magnetic_order": "none"}, "notes_on_the_results": {"notes": ["The band edges in HSE06 rest on its gap for the crystal, of 6.93 eV. If this gap lies between the filled and the empty d levels of Co, HSE06 may overstate it, since in pyrite it sets such levels over 1 eV farther apart than GW does (Zhang and Jiang, 2021, Front. Chem. 9, 747972)."]}, "run_times": {"this_property": ["The learned potential PET-OMat, first guess at the structure, which DFT may not use (32 atoms): 10 s on 4 vCPUs (Intel Xeon).", "The learned potential PET-OMat, screening and relaxations of candidate slabs, 4 runs (at most 128 atoms): from 2.1 min (1 face) to 12 min (12 faces) on 16 vCPUs (Intel Xeon), summing to 21 min.", "r²SCAN relaxation in a fixed cell, 8 runs (cell with vacuum): from 22 s (32 atoms, 6 k-points, 6 steps) to 75 s (96 atoms, 4 k-points, 5 steps) on 16 vCPUs (AMD EPYC), summing to 6.4 min.", "r²SCAN single point, 12 runs: from 7 s (32 atoms, 3×3×3 k-mesh) to 47 s (96 atoms, 6 k-points, cell with vacuum) on 16 vCPUs, summing to 4.5 min.", "r²SCAN single point, 3 runs (32 atoms): from 19 s (18 k-points) to 34 s (4 k-points, cell with vacuum) on 4 vCPUs (Intel Xeon), summing to 85 s.", "r²SCAN single point with band energies, 4 runs (cell with vacuum): from 50 s (64 atoms, 9 k-points, bands at 16 k-points) to 1.7 min (96 atoms, 6 k-points, bands at 14 k-points) on 16 vCPUs (AMD EPYC), summing to 5.0 min.", "r²SCAN single point with band energies, 2 runs (32 atoms, bands at 1 k-point): 14 s (8 k-points) and 19 s (12 k-points) on 4 vCPUs (Intel Xeon).", "HSE06 single point with band energies (32 atoms, 8 k-points, bands at 1 k-point): 21 s on 32 vCPUs (Intel Xeon).", "HSE06 single point, 4 runs (4 k-points, cell with vacuum): from 47 s (32 atoms) to 2.1 min (64 atoms) on 16 vCPUs (AMD EPYC), summing to 5.7 min.", "Together these used 12 vCPU-hours.", "These runs were for 4 cuts of its faces together."]}}